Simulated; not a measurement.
{"formula": "Rb4Zr3Te16", "space_group": "C2/c", "property": "refractive index and optical absorption", "method": {"name": "r²SCAN+rVV10 by independent particles, moved to HSE06's gap, without excitons, local fields, phonons or spin–orbit coupling", "program": "dft", "known_error": "In our tests on 54 crystals with direct gaps over 1.2 eV, it missed the refractive index measured below the gap by 3% on average, while Abbe numbers were about a quarter too high, and absorption near the edge was often only half the measured."}, "notes": ["If p, d or f levels of Te form a band edge, spin–orbit coupling mixes them, which can brighten a weak or forbidden transition, though not one that parity forbids, and can shrink the spread between polarisations.", "The onsets share the error of HSE06's gap. In our tests on 150 semiconductors to which it gave 1 to 4 eV, HSE06 missed the measured gap by 0.3 eV on average, and was up to about 1 eV too narrow in ionic ones.", "Coordinates of k are in the reciprocal axes of the conventional cell.", "The remaining notes are on the crystal's structure and ground state.", "Without spin–orbit coupling, a narrow gap in r²SCAN+rVV10 of a compound of Sb, Te, Hg or Tl can be too wide as well as too narrow."], "caution": "Some of these results are doubtful; see the notes after them.", "structure": {"cell": {"a": 12.037, "b": 18.659, "c": 15.084, "beta": 102.82}, "sites": [["Rb", "8f", 0.0985, 0.1494, 0.4291], ["Rb", "8f", 0.1067, 0.3619, 0.8689], ["Zr", "4e", 0, 0.393, 0.25], ["Zr", "8f", 0.1793, 0.1114, 0.7717], ["Te", "8f", 0.0155, 0.061, 0.8782], ["Te", "8f", 0.0518, 0.3541, 0.4452], ["Te", "8f", 0.1195, 0.4673, 0.124], ["Te", "8f", 0.1454, 0.2404, 0.6607], ["Te", "8f", 0.1478, 0.2711, 0.2141], ["Te", "8f", 0.1513, 0.1785, 0.9442], ["Te", "8f", 0.1886, 0.0472, 0.2422], ["Te", "8f", 0.2022, 0.4538, 0.3741]], "relaxed_in": "r²SCAN+rVV10", "starting_structure": "a measured one from the Crystallography Open Database"}, "values": {"refractive_index_at_long_wavelengths": 3.15, "electronic_permittivity": 9.91, "refractive_index_at_589_nm": 4.07, "refractive_index_at_589_nm_by_polarisation": {"at 21° from c": 3.42, "along b": 4.05, "at 34° from a": 4.7}, "birefringence_at_long_wavelengths": 0.666, "birefringence_at_589_nm": 1.272, "abbe_number": null, "onset_of_direct_absorption_at_1_per_μm_eV": 1.62, "onset_above_band_gap_eV": 0.1, "onset_of_direct_absorption_at_10_per_μm_eV": 1.93, "direct_absorption_at_589_nm_per_μm": 19, "efficiency_of_an_ideal_solar_cell_0.5_μm_thick_by_direct_absorption_percent": 28.7}, "ground_state": {"method": "r²SCAN+rVV10", "program": "dft", "energy_above_hull_meV_per_atom": 0, "magnetic_order": "none"}, "notes_on_the_results": {"notes": ["Every transition is moved up by 0.39 eV, which makes the least direct gap 1.53 eV, as in HSE06. That is also its band gap, to within 0.02 eV.", "The transition across r²SCAN+rVV10's least direct gap, at a point near k = (0.46, 0, 0.22), is weak: its Kane energy 2|p|²/m is 0.16 eV, as a mean over polarisations. The first transition at that point whose mean Kane energy is 1 eV or more lies 0.54 eV higher.", "Some polarisation reaches 1 per μm at 1.55 eV, and at 1.77 eV all of them do, a spread of 0.21 eV. The first polarisation lies along a and the last along b, 90° apart.", "Up to 9 eV, the mean ε₂, smoothed by 0.1 eV, has a peak of 13 at 2.8 eV.", "Light of 589 nm lies above the direct gap, so the index there is the real part of a complex one, which we haven't tested and which can change fast with the wavelength. The mean index doesn't rise from 656 nm to 486, where it is 4.25 and 3.76, so it has no Abbe number.", "Sunlight (AM1.5G) offers 28.5 mA/cm² above the band gap of 1.52 eV, of which a film 500 nm thick on a mirror, with no reflection at its front, absorbs 25.6. With only the radiative loss of a perfect absorber with that gap, a film's efficiency would be 28.7%.", "Spin–orbit coupling, which is left out, narrows the least direct gap by 0.08 eV, and may move the onsets by as much."]}, "run_times": {"this_property": ["HSE06 single point with band energies (46 atoms, 3 k-points, bands at 3 k-points): 55 s on 32 vCPUs (AMD EPYC).", "r²SCAN+rVV10 single point with independent-particle optics (46 atoms, 12 k-points, 636 bands, k·p interpolation between the k-points): 4.8 min on 16 vCPUs (Intel Xeon).", "r²SCAN+rVV10 single point with independent-particle optics (46 atoms, 12 k-points, 1 k-point for the optics, 107 empty bands): 3.0 min on 16 vCPUs (Intel Xeon).", "Together these used 2.6 vCPU-hours."]}}